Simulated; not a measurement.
{"formula": "Hf2Zr2Ni2In5", "space_group": "P2/m", "property": "optical response and colour of a metal", "method": {"name": "r²SCAN", "program": "dft", "known_error": "In our tests on 21 metals, its reflectance near 633 nm missed the measured one by 4 percentage points in the median, but by 19 to 28 in copper, TiN and AuAl₂, and in an earlier test by 38 in VN."}, "notes": ["The spectrum is that of independent particles, without local fields or spin–orbit coupling. The free electrons' damping isn't calculated, but taken as 0.1 eV. The transitions between bands are smeared by 0.1 eV, and their lifetimes, which would smooth peaks and dips, are left out.", "A reflectance is a flat surface's at normal incidence, and the colour is that of its mirror reflection in daylight. They and ε are means over polarisations. The film is free-standing and has that mean ε, and the sunlight is AM1.5G. The sphere is far smaller than the wavelength, and a value for a range is a mean over photon energy.", "The lowest plasmon is taken as the first energy at which ε₁ rises through zero with an ε₂ under 2, or under 5 if that zero is sharp. The strongest peak of energy loss can lie far higher. Over 8 eV ε₁ often grazes zero, so the plasmon can be many eV wide, and another zero could have counted. Its energy hasn't been tested against measurement."], "values": {"unscreened_plasma_energy_of_free_electrons_eV": 2.98, "least_unscreened_plasma_energy_over_polarisations_eV": 2.27, "polarisation_of_plasmon_and_onset": "in the direction in which the crystal conducts best", "lowest_plasmon_eV": 14.03, "interband_onset_eV": null, "reflectance_percent": {"450 nm": 51, "550 nm": 52, "633 nm": 53, "650 nm": 54}, "permittivity_at_633_nm": {"ε1": 2.8, "ε2": 22}, "interband_ε2": {"0.5 eV": 56, "0.75 eV": 39, "1 eV": 31, "1.25 eV": 29, "1.5 eV": 27, "2 eV": 21, "3 eV": 17, "5 eV": 10}, "colour_CIELAB": {"L*": 77, "a*": 0, "b*": 1, "C*": 1}, "sunlight_absorbed_by_an_opaque_piece_percent": 44, "daylight_through_a_10_nm_film_percent": 21, "width_of_hyperbolic_range_eV": 0.0, "absorption_of_a_small_sphere_in_water_um2_per_um3": {"400 to 700 nm": 13, "700 to 1350 nm": 4.6}, "mean_interband_ε2_from_800_to_2500_nm": 35}, "structure": {"cell": {"a": 7.451, "b": 3.306, "c": 9.002, "beta": 93.89}, "sites": [["Hf", "2m", 0.2985, 0, 0.5607], ["Zr", "2m", 0.3131, 0, 0.1534], ["Ni", "2n", 0.4269, 0.5, 0.3718], ["In", "1b", 0, 0.5, 0], ["In", "2n", 0.0399, 0.5, 0.3345], ["In", "2n", 0.3439, 0.5, 0.8566]], "relaxed_in": "r²SCAN", "starting_structure": "a calculated one, made by putting other elements into a structure from the Materials Project or the Crystallography Open Database and relaxing it with the learned potential PET-OMat"}, "ground_state": {"method": "r²SCAN", "program": "dft", "energy_above_hull_meV_per_atom": 33, "magnetic_order": "none"}, "notes_on_the_results": {"notes": ["The free electrons' plasma energy is 2.98 eV (4.0 along b, 2.4 at 28° from a and 2.3 at 32° from c). The plasmon is given for light polarised in the direction in which the crystal conducts best. That polarisation's ε₁ first rises through zero at 0.94 eV, but with an ε₂ of 34 that is too damped to count as a plasmon. The lowest zero that is sharp, or has little loss, is the plasmon at 14.03 eV.", "For light polarised in the direction in which the crystal conducts best, the ε₂ of the transitions between bands is already over 1 at 0.3 eV, the lowest energy that is looked at, so no onset is given. A clear window, in which it stays under 1 just above the plasmon, is looked for only where the plasmon lies under 5 eV.", "At 633 nm, by axis, ε is −0.51 + 20i along b, 3.3 + 24i at 37° from c and 5.8 + 21i at 34° from a. Depending on the polarisation, the reflectance runs from 51 to 55%, a contrast of 4 points.", "The absorption of a small sphere of it in water has no strong, clear peak between 0.5 and 5 eV, but rises to 51 μm² per μm³ by 5 eV. The sphere's plasmon needs ε₁ near −3.5 and a small ε₂.", "From 2.45 eV to 3.65 eV, ε₁ is negative for one polarisation and positive for another, and that is the widest of several such stretches. But to count as hyperbolic it has to be larger in size than ε₂ in both, and no such range is 0.05 eV wide. Within that stretch it comes nearest at 3.16 eV, where ε is −0.91 + 16i at 46° from c and 3.7 + 17i along b."]}, "run_times": {"this_property": ["r²SCAN single point with independent-particle optics (11 atoms, 270 k-points, 184 bands, k·p interpolation between the k-points): 66 s on 16 vCPUs (AMD EPYC)."]}}